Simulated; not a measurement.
{"material": "amorphous Zn₅₇Al₁₈Si₁₈Sn₇ oxide", "nominal_atomic_percent": {"Al": 7.69, "O": 57.26, "Si": 7.69, "Sn": 2.99, "Zn": 24.36}, "how_its_cells_were_made": "The learned potential PET-MAD-S 1.6 cooled 6 melts of about 102 atoms (starting temperature 2700 to 3000 K) at 58 to 66 K/ps, with its pressure corrected to DFT's, to 45% of their starting temperature, and then to 300 K in a few ps. VASP, in r²SCAN+rVV10 without spin, then relaxed each glass's atoms and volume at 0 K. Springs kept the hot anions from pairing. So fast a quench leaves more disorder than a real glass has, and the composition may really crystallise or unmix.", "cells": 6, "density": {"method": "The volume that VASP's r²SCAN+rVV10 gave after the learned potential's quench.", "known_error": "It was 4% from the measured density (root mean square) in 45 oxide glasses and dense films.", "g_per_cm3": 4.61}, "thermal_conductivity": {"method": "Calculated by the harmonic theory of Allen and Feldman, in r²SCAN+rVV10 without spin, by our plane-wave PAW DFT code. That relaxed each cell's atoms again at its volume, to 0.003 eV/Å, and found its force constants by perturbation theory, at 500 eV and Γ. They were interpolated to 4×4×4 wavevectors, with the long-ranged forces of the Born charges. A mode's diffusivity sums its couplings to the others by the heat flux, and we gave that sum's delta function a Gaussian's standard deviation of 1.1 to 1.2 meV, which is four spacings of the lower half of the modes. The modes have Bose–Einstein statistics, and the structure is frozen at every temperature. Anharmonicity, the long free paths of sound waves, any electrons' heat and a film's interfaces are left out.", "known_error": "It usually reads low, and it failed its check on films. For about 55 bulk oxide glasses at room temperature, it gave a median 0.8 of the measured value, and 0.65 to 1.1 for eight in ten. About a quarter of those were measured as diffusivities, which we multiplied by our own heat capacities. For 19 oxide and nitride films the median was 0.8 too, but that range was 0.5 to 1.6, and it predicted the changes between one laboratory's films no better than assuming none. In–Zn and In–Ga–Zn oxides read 0.45 to 0.75, and no oxide of Hf or Zr could be checked. Other temperatures are nearly unchecked, and the cold values can be much lower still, as Si₃N₄'s was at 100 K.", "numerical_tests": "In tests on three to fourteen oxide cells each, other k-points, a higher cutoff or HSE06 moved the value at 300 K by under 2%. Twice the atoms moved Al₂O₃'s by 2%, and SiO₂'s by −1 ± 8%. VASP's force constants, with our own sum, agreed within 3% in two cells.", "at_300_k_w_per_m_k": 0.754, "its_standard_error_over_the_cells": 0.02, "by_cell_at_300_k_w_per_m_k": {"1": 0.689, "2": 0.812, "3": 0.748, "4": 0.75, "5": 0.772, "6": 0.75}, "thermal_diffusivity_at_300_k_mm2_per_s": 0.299, "by_temperature_w_per_m_k": {"100 K": 0.42, "150 K": 0.555, "200 K": 0.646, "250 K": 0.709, "300 K": 0.754, "400 K": 0.809, "500 K": 0.84, "600 K": 0.859}}, "minimum_thermal_conductivity": {"method": "Cahill and Pohl's formula, for comparison, with the speeds of sound from Voigt's averages of VASP's r²SCAN+rVV10 elastic constants. For those a learned potential proposed how the ions follow a strain.", "known_error": "For about 75 oxides and nitrides, the value at 300 K was a median 1.0 times the measured one, and 0.7 to 1.6 for eight in ten. Such cells' Young's moduli average about a fifth under the measured ones, so the speeds are probably a tenth low.", "longitudinal_and_transverse_speeds_km_per_s": [5.82, 2.98], "at_300_k_w_per_m_k": 1.1, "at_high_temperature_w_per_m_k": 1.3}, "thermodynamics": {"method": "Our harmonic sums over the same r²SCAN+rVV10 modes of our DFT code, at constant volume.", "known_error": "They weren't checked against measurements. They leave out anharmonicity, expansion, the glass transition and the configurational entropy.", "heat_capacity_j_per_g_k": {"100 K": 0.233, "150 K": 0.343, "200 K": 0.429, "250 K": 0.496, "300 K": 0.547, "400 K": 0.617, "500 K": 0.659, "600 K": 0.686}, "vibrational_entropy_at_300_k_j_per_k_and_mole_of_atoms": 19.2, "zero_point_energy_mev_per_atom": 75.4}, "vibrations": {"method": "Our sums over the same harmonic r²SCAN+rVV10 modes and Allen–Feldman diffusivities of our DFT code, with the cells pooled. A participation ratio is 1 where all atoms share a mode's energy equally.", "known_error": "They weren't checked against measurements. In four cells of various glasses, VASP's wavenumbers agreed within about 5 cm⁻¹ (root mean square). So small a cell describes the lowest band poorly, and overstates a localised mode's participation ratio.", "columns": ["per cent of the modes", "their mean diffusivity in mm²/s", "per cent of the conductivity at 300 K", "their mean participation ratio at Γ", "per cent of the infrared intensity at Γ, by the Born charges of every cell"], "by_wavenumber_per_cm": {"0 to 100": [9.3, 0.508, 21.8, 0.23, 1.1], "100 to 200": [19.4, 0.386, 33.3, 0.33, 4.5], "200 to 300": [14.4, 0.302, 18.0, 0.4, 7.5], "300 to 400": [12.0, 0.219, 9.7, 0.36, 9.9], "400 to 500": [11.8, 0.201, 7.6, 0.3, 16.0], "500 to 600": [10.7, 0.196, 5.7, 0.25, 13.2], "600 to 700": [7.2, 0.139, 2.2, 0.16, 10.0], "700 to 800": [4.4, 0.08, 0.6, 0.08, 7.8], "800 to 900": [4.1, 0.081, 0.5, 0.07, 10.2], "900 to 1000": [4.4, 0.105, 0.5, 0.09, 12.5], "1000 to 1100": [1.8, 0.089, 0.1, 0.05, 5.8], "1100 to 1200": [0.5, 0.041, 0.0, 0.02, 1.5]}}, "dielectric_response": {"method": "Perturbation theory in r²SCAN+rVV10 by our DFT code, on a shifted 2×2×2 mesh, with the ions' part from the harmonic modes at Γ. One soft mode can dominate that part in a cell, so these are medians over every cell.", "known_error": "These weren't themselves checked against measurements. In 356 oxide cells both constants were a median 2% above those of a method in VASP, whose static constant erred by about 25% against measured oxides. That one was 1.6 to 1.8 times too high for five of nine films with much La or Zr, and only 0.4 to 0.6 of the four highest measured constants, those of Nb₂O₅, SrTa₂O₆, LaLuO₃ and a bismuth borate.", "electronic_dielectric_constant": 3.41, "static_dielectric_constant": 10.7, "mean_born_charges_e": {"Al": 2.78, "O": -1.9, "Si": 3.21, "Sn": 3.82, "Zn": 2.11}}, "run_times": ["r²SCAN+rVV10 relaxation, perturbation theory with a field and Allen–Feldman sums in our DFT code, 6 runs (100 to 103 atoms): 514 to 638 s each on 16 vCPUs (AMD EPYC)."]}